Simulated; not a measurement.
{"formula": "Sc8Co2Bi", "space_group": "C2/m", "property": "relaxed structure and formation energy", "method": {"name": "r²SCAN", "program": "our DFT code", "known_error": "On magnetic metals in our tests, it missed measured formation enthalpies by 0.08 eV per atom and volumes by 2% on average. Its competing phases and elements may have used any of our builds. Put on one zero, their energies agreed within 0.13 meV per atom in nine of ten, but about one magnetic run in fifty ended in another state."}, "notes": ["A learned potential took the relaxation's first steps, and DFT finished it. No distortion of lower symmetry was looked for, except any that an order of spins or orbitals brings, so the crystal may be unstable against one.", "The values with spin–orbit coupling rest on a further run, with no atom moved and the spins started along c. All the others leave it out. In our tests on six compounds, our DFT code and VASP differed by 0.01 eV per atom on average in the coupling's effect on the formation energy.", "The hull is built from a list of measured and predicted phases of these elements, in the same method. Most of those were relaxed by a learned potential and then loosely by DFT, which in a few left the potential's cell as it was.", "In our tests the cohesive energies of 22 transition metals missed by 0.4 eV per atom on average, and a compound carries its elements' errors in proportion.", "Without spin–orbit coupling, which lowers free atoms of Tl, Pb, Bi and Po, the cohesive energy is too high.", "The states at the Fermi level are averaged over about 0.1 eV.", "A label such as Sc1 counts that element's sites, in the structure's order.", "The formation energy is relative to hcp Sc (ferromagnetic in r²SCAN, unlike the real metal; the moments lower that metal by about 40 meV per Sc atom), ferromagnetic fcc Co (lower in r²SCAN than its usual form) and rhombohedral Bi.", "Our list of phases has no other structure of this formula, so none was compared.", "r²SCAN puts the magnetic metals Cr, Fe and Co too low in energy beside many of their compounds, so one that has been made can seem unstable, most of all where that element is among its competing phases. In our tests, the formation energies of CoSb, Co₂P, Zr₂Co, HfCo₂, FeGe, FeSi and Cr₃Si lay about 0.1 to 0.2 eV per atom above measured ones, but those of Pt's alloys with Cr or Fe (CrPt₃, FePt, FePt₃ and Fe₃Pt) lay about as far below.", "r²SCAN can give a metal moments that are too large, or that the real one lacks, and can choose the wrong order."], "structure": {"cell": {"a": 8.201, "b": 12.343, "c": 4.886, "beta": 103.13}, "sites": [["Sc", "4g", 0, 0.2535, 0], ["Sc", "4i", 0.394, 0, 0.2041], ["Sc", "8j", 0.2022, 0.1338, 0.5807], ["Co", "4h", 0, 0.31, 0.5], ["Bi", "2a", 0, 0, 0]], "relaxed_in": "r²SCAN", "before_relaxation": {"source": "a calculated one from the Alexandria database", "space_group": "C2/m", "cell": {"a": 8.111, "b": 12.419, "c": 4.914, "beta": 103.4}, "sites": [["Sc", "4g", 0, 0.2532, 0], ["Sc", "4i", 0.3994, 0, 0.2057], ["Sc", "8j", 0.2053, 0.1325, 0.5757], ["Co", "4h", 0, 0.3087, 0.5], ["Bi", "2a", 0, 0, 0]]}}, "values": {"formation_energy_eV_per_atom": -0.196, "energy_above_hull_meV_per_atom": 98, "cohesive_energy_eV_per_atom": 4.19, "band_gap_eV": 0.0, "states_at_fermi_level_per_eV_per_atom": 0.75, "unenhanced_sommerfeld_coefficient_mJ_per_K2_per_mol_of_atoms": 1.76, "density_g_per_cm3": 4.73, "volume_Å3_per_atom": 21.89, "magnetic_order": "antiferromagnetic", "kind_of_order_is_decided_in_this_method": true, "net_moment_μB_per_formula_unit": 0.0, "formation_energy_with_spin_orbit_eV_per_atom": -0.185, "band_gap_with_spin_orbit_eV": 0.0, "states_at_fermi_level_with_spin_orbit_per_eV_per_atom": 0.75, "dimensions_of_bonding": 3, "is_polar": false, "nearest_neighbours_Å": {"Sc–Co": 2.54, "Sc–Bi": 3.13}, "neighbours": {"Sc1": "2 Co at 2.54 Å (148° apart), 1 Bi at 3.13 Å and 8 Sc at 3.13 to 3.38 Å", "Sc2": "2 Co at 2.79 Å, 10 Sc at 2.93 to 3.64 Å and 1 Bi at 3.16 Å", "Sc3": "2 Co at 2.65 and 2.71 Å (109° apart), 9 Sc at 3.12 to 3.64 Å and 2 Bi at 3.35 and 3.37 Å", "Co": "8 Sc at 2.54 to 2.79 Å [square antiprism]", "Bi": "12 Sc at 3.13 to 3.37 Å [cuboctahedron]"}, "lowest_mixture_of_other_formulas": [{"formula": "Sc12Co5Bi", "space_group": "Immm", "share_of_atoms": 0.654, "formation_energy_eV_per_atom": -0.284, "structure_is_from": "OQMD"}, {"formula": "Sc", "share_of_atoms": 0.182}, {"formula": "Sc2Bi", "space_group": "P4/nmm", "share_of_atoms": 0.164, "formation_energy_eV_per_atom": -0.66, "structure_is_by_analogy": true}], "energy_above_that_mixture_meV_per_atom": 98}, "run_times": {"relaxation_and_ground_state": ["The learned potential PET-OMat, first guess at the structure, which DFT may not use (11 atoms): 9 s on 4 vCPUs (AMD EPYC).", "Our DFT code, r²SCAN single point, 2 runs (11 atoms): 14 s (147 k-points, light settings) and 48 s (36 k-points, spin-polarised) on 4 vCPUs.", "Our DFT code, r²SCAN single point, 18 runs (spin-polarised): from 9 s (11 atoms, 147 k-points, light settings) to 1.9 min (22 atoms, 180 k-points) on 16 vCPUs, summing to 10 min.", "Our DFT code, r²SCAN relaxation, 2 runs (spin-polarised): 56 s (22 atoms, 105 k-points, 5 steps) and 1.8 min (11 atoms, 175 k-points, 6 steps) on 16 vCPUs.", "Our DFT code, r²SCAN single point (11 atoms, 147 k-points, spin-polarised, light settings): 41 s on 16 vCPUs (Intel Xeon).", "Our DFT code, r²SCAN single point with band energies (22 atoms, 180 k-points, bands at 167 k-points, spin-polarised): 90 s on 16 vCPUs (AMD EPYC).", "Our DFT code, r²SCAN single point with density of states (22 atoms, 48 k-points, 384-point k-mesh for the density of states, spin-polarised): 2.4 min on 16 vCPUs (Intel Xeon).", "Our DFT code, r²SCAN+SOC single point with density of states (22 atoms, 48 k-points, 384-point k-mesh for the density of states): 3.9 min on 16 vCPUs (AMD EPYC).", "Together these used 5.8 vCPU-hours."]}}